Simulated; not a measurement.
{"property": "capture of carriers at a defect's level", "host": "β-Ga₂O₃", "formula": "Ga2O3", "space_group": "C2/m", "defect": "Mg on a site of Ga next to Zn on a site of Ga", "symbol": "Mg_Ga–Zn_Ga", "level": "(+1/0)", "lies_on": "site 1 of Ga's 2 kinds (4 O at a mean 1.84 Å in the crystal) and site 2 of Ga's 2 kinds (6 O at a mean 2.00 Å in the crystal)", "method": "Every value is calculated by DFT, and not measured, in our plane-wave PAW DFT code. Each is under its method's name: the screened hybrid HSE06; DD-r²SCAN, which is r²SCAN with a share of 1/ε∞ = 0.265 of unscreened exact exchange; the middle-range hybrid HISS; or plain r²SCAN, whose gap is too narrow. The cell has 170 sites, on r²SCAN's lattice, with one mean-value k-point and smooth cutoffs centred on 510 eV (HSE06 and HISS) and 540 eV (DD-r²SCAN and r²SCAN). Each charge's start came from a search of many sites, shapes and spins in r²SCAN and HSE06, on an earlier build. HSE06 relaxed those starts. To find two states that a downhill path joins, one charge's structure is then given the other charge and relaxed. Each method relaxed both states at those spins, and followed each along the line through the minima, with closed shells kept unpolarised. Lower electronic states were searched for at both minima's structures, and not at the other points. The points take a looser SCF tolerance than the default, which moved a test's energy by under 0.2 meV. Where the carrier leaves its orbital on the defect, the difference of the two curves is extended as a straight line. Levels have Kumagai and Oba's correction (Phys. Rev. B 89, 195205), and count from that method's own band edges. The ions beyond the cell are added, as a second vibration that a point charge displaces, to the relaxation energies, Huang–Rhys factors, light, barriers and cross-sections. Cross-sections follow Alkauskas, Yan and Van de Walle (Phys. Rev. B 90, 075202), on each method's anharmonic curves. All take HSE06's electron–phonon coupling with the bands within 26 meV of the edge, uncorrected for the cell's charge, and a point charge's Sommerfeld factor at HSE06's harmonic mean mass. That analysis is by our own code. There is no spin–orbit coupling, dispersion term, vibrational entropy or narrowing of the gap by vibrations.", "lab_check": {"result": "This kind missed most of the marks that were set before it was compared with measurements. Only its levels passed. The figures are HSE06's, mostly for Si, Ge and GaN, and no gate oxide or silicon nitride was checked.", "levels": "Passed in HSE06 and DD-r²SCAN, and missed in the other two. 55 of 57 were found, and missed by 0.13 eV on average (10% of the gap), and by up to 0.67. DD-r²SCAN's missed by 0.13, HISS's by 0.18 and r²SCAN's by 0.28. Differences within a host missed by 0.14 eV, which is 90% of their mean size, though those over 0.2 eV had the right sign in 93% of pairs. The only three in oxides (Ga₂O₃ and ZnO) were all about 0.4 eV too shallow (34 to 71% of their depth). HSE06's gaps of GaN and AlN are 8% too narrow, and the other hybrids' 5 to 16% too wide. Oxides' gaps may be further off.", "relaxation_energies": "Missed. 20 were too large by 0.17 eV on average (53% of the measured mean), as an offset and not a factor, and the other hybrids' were larger still. In GaN about 0.07 eV of that comes from how the measured ones are defined. Changes within a host were good to 28%, and those over 0.1 eV had the right sign in 96% of pairs. Ten phonon energies were 37% too low, largely as they leave out the ions beyond the cell.", "light": "Missed. All 16 energies were too low, by 0.45 eV on average (17%; DD-r²SCAN's missed by 12% and HISS's by 11%) and by up to 1.3 in ZnO, though changes over 0.2 eV within a host all had the right sign. Ten widths in GaN were within 11% on average, but their order was unreliable.", "cross_sections": "Missed badly. 30 of 44 got a value. The 16 that release under three times their relaxation energy were off by a median factor of 10, and by up to 10⁵. The other 14 were off by a median factor of about 6,000, and by up to 10¹⁰ or more, nearly all too low, as were all 7 at attractive centres.", "barriers": "Missed. The cross-sections' own had a value for only 11, which missed by 0.02 eV on average, or as much as their size. Of the 16 classical barriers on the curves, 8 were under 0.1 eV, and the rest were 0.12 to 2.3 eV. So a high barrier or a small cross-section here doesn't show that the real capture is slow."}, "known_error": "A random sample, of 69 levels of 25 defects, was repeated in HSE06 in a cell about twice as large, at one k-point. In gaps over 2 eV the levels moved by 0.3% of the gap on average, the relaxation energies by 1.5% of their mean and the barriers by 5% of theirs. In narrower gaps those were 1.3%, 7% and 27%, the last mostly in a few cases. Cross-sections typically moved under twofold, but at worst by over 10⁵ (in Ge). By the later, fuller set of those repeats, about one in nine distances between the minima, and one in seven Huang–Rhys factors, moved by 10% or more. Searching 26 crossings in all coordinates changed their barriers by about 20% of their mean, and lowered 5 by over 0.1 eV. In a small cell, VASP's HSE06 repeated 172 sums of the two relaxation energies to 0.3% of their mean in the wider gaps, and to 0.5% in the narrower. In one more it ended in another electronic state, and was 55% higher. A barrier that rests on an extended curve is rough. Searching 61 defects again, with three times the random moves, found a lower state at 7 of their 183 stable charges (4%).", "definitions": "Q is the mass-weighted distance along the straight line from the higher charge's minimum (x = 0) to the lower's (x = 1). A charge's relaxation energy is its energy at the other's structure above its own minimum. Its phonon energy is from the cell's curvature along Q about that minimum, and its Huang–Rhys factor counts the phonons in its relaxation. A barrier on the curves is the least classical energy at which the two states meet, with the carrier at its band's edge. Tunnelling or a crossing off the line can make a real activation energy far lower, and a repulsive centre's field adds to it. Marcus's is (released − λ)²/4λ, for the mean relaxation energy λ, where the two are within twofold. A capture is inverted if it releases more than the final charge's relaxation energy. Light's energies are vertical ones, between the level and that band's edge. They're given where they lie in the gap and both charges keep the carrier on the defect, and don't show that it glows. A width is at half height, for a Gaussian. It takes one vibration along the line for all those in the cell, and so is narrower than they would give wherever soft and stiff ones both take part. A cross-section is for direct capture by many phonons alone, into one final structure, and is the coefficient over √(3kT/m), with the density-of-states mass. It leaves out capture through excited or hydrogen-like states, other vibrations, Auger capture and light, so a real one can be far larger. The carrier is taken to be in its band, though many oxides trap holes by themselves. A host's atom between the sites, with an empty site beside it, has sometimes just swung aside by about 1 Å, with its bonds whole. A small v is a vacancy.", "notes_with_values_in_HSE06_unless_they_name_another_method": ["In this host HSE06 traps a hole with no defect, about 0.24 eV from its band's edge. So a defect binds one only by as much as its level is deeper than that.", "Some of these results are doubtful; see the notes after them."], "band_gap_eV": {"HSE06": 4.21, "DD-r²SCAN": 5.54, "HISS": 5.39, "r²SCAN": 3.02}, "level_above_valence_band_eV": {"HSE06": 0.46, "DD-r²SCAN": 1.22, "HISS": 1.04, "r²SCAN": -0.11}, "distance_between_the_minima_u½Å": {"HSE06": 2.61, "DD-r²SCAN": 2.78, "HISS": 2.87, "r²SCAN": 0.48}, "longest_move_of_an_atom_Å": {"HSE06": 0.19, "DD-r²SCAN": 0.2, "HISS": 0.21, "r²SCAN": 0.03}, "part_of_each_relaxation_energy_from_ions_beyond_the_cell_eV": 0.3, "states": [{"charge": 1, "net_spin_μB": 1, "structure_in_HSE06": "One Mg lies on a 6-fold site of Ga, with 6 O at 2.00 to 2.13 Å. One Zn lies on a 4-fold site of Ga, with 4 O at 1.86 to 1.95 Å. Those two atoms are 3.50 Å apart.", "relaxation_is_a_rough_one_from_an_extended_curve_in": "HSE06 and r²SCAN", "relaxation_energy_eV": {"HSE06": 0.94, "DD-r²SCAN": 1.2, "HISS": 1.29, "r²SCAN": 0.32}, "phonon_energy_meV": {"HSE06": 30, "DD-r²SCAN": 31, "HISS": 31, "r²SCAN": 29}, "Huang_Rhys_factor": {"HSE06": 25.0, "DD-r²SCAN": 33.0, "HISS": 36.0, "r²SCAN": 4.5}}, {"charge": 0, "net_spin_μB": 2, "structure_in_HSE06": "One Mg lies on a 6-fold site of Ga, with 6 O at 2.01 to 2.13 Å. One Zn lies on a 4-fold site of Ga, with 4 O at 1.86 to 2.01 Å. Those two atoms are 3.59 Å apart.", "relaxation_energy_eV": {"HSE06": 1.16, "DD-r²SCAN": 1.34, "HISS": 1.41, "r²SCAN": 0.33}, "phonon_energy_meV": {"HSE06": 35, "DD-r²SCAN": 36, "HISS": 36, "r²SCAN": 36}, "Huang_Rhys_factor": {"HSE06": 28.0, "DD-r²SCAN": 32.0, "HISS": 34.0, "r²SCAN": 4.7}}], "electron_capture": {"reaction": "Mg_Ga–Zn_Ga(+1) + e⁻ → Mg_Ga–Zn_Ga(0)", "centre": "attractive", "energy_released_eV": {"HSE06": 3.75, "DD-r²SCAN": 4.32, "HISS": 4.35, "r²SCAN": 3.13}, "barrier_rests_on_an_extended_curve_in": "HSE06, DD-r²SCAN, HISS and r²SCAN", "barrier_on_the_curves_eV": {"HSE06": "1.2 to 1.6, by whether the extension is straight or follows the carrier's eigenvalue, whose 1.2 is usually the nearer", "r²SCAN": "over 2.5"}, "Marcus's_barrier_eV": {"HSE06": 1.73, "DD-r²SCAN": 1.84, "HISS": 1.66, "r²SCAN": "over 2.5"}, "emitted_light_eV": {"HSE06": 2.59, "DD-r²SCAN": 2.99, "HISS": 2.94, "r²SCAN": 2.8}, "its_width_at_0_K_eV": {"HSE06": 0.51, "DD-r²SCAN": 0.55, "HISS": 0.57, "r²SCAN": 0.37}, "absorbed_light_that_frees_the_carrier_eV": {"DD-r²SCAN": 5.52}, "doubts_on_the_cross_section": "The coupling along the line is very weak, as it is where symmetry forbids it, so other vibrations, or a band just past the edge, may carry the capture. An attractive centre often captures much faster through its hydrogen-like states.", "direct_multiphonon_cross_section_at_300_K_cm²": {"DD-r²SCAN": "under 1e-24", "HISS": "under 1e-24", "r²SCAN": "under 1e-24"}, "in_HSE06": {"coupling_eV_per_u½Å": 0.0014, "coupling_taken_at": "Mg_Ga–Zn_Ga(+1)", "Sommerfeld_factor_at_300_K": 7.7}}, "hole_capture": {"reaction": "Mg_Ga–Zn_Ga(0) + h⁺ → Mg_Ga–Zn_Ga(+1)", "centre": "neutral", "energy_released_eV": {"HSE06": 0.46, "DD-r²SCAN": 1.22, "HISS": 1.04, "r²SCAN": -0.11}, "barrier_rests_on_an_extended_curve_in": "HSE06", "barrier_on_the_curves_eV": {"HSE06": 0.08, "DD-r²SCAN": 0.0, "HISS": 0.02}, "Marcus's_barrier_eV": {"HSE06": 0.08, "DD-r²SCAN": 0.0, "HISS": 0.02, "r²SCAN": 0.15}, "absorbed_light_that_frees_the_carrier_eV": {"HSE06": 1.62, "DD-r²SCAN": 2.55, "HISS": 2.45, "r²SCAN": 0.22}, "direct_multiphonon_cross_section_at_300_K_cm²": {"HSE06": 5.3e-16, "DD-r²SCAN": 9.4e-15, "HISS": 5.2e-15, "r²SCAN": 1.3e-18}, "its_range_among_the_hybrids_in_decades": 1.2, "in_HSE06": {"coupling_eV_per_u½Å": 0.016, "coupling_taken_at": "Mg_Ga–Zn_Ga(+1)", "Sommerfeld_factor_at_300_K": 1.0, "coefficient_at_300_K_cm³_per_s": 3.2e-09, "cross_section_cm²": {"150 K": 3.6e-16, "450 K": 6.9e-16}, "its_activation_energy_near_300_K_eV": 0.02}}, "agreement_between_methods": {"the_level_lies": {"in the gap's lower half": "HSE06, DD-r²SCAN and HISS", "outside the gap": "r²SCAN"}, "the_lower_barrier_on_the_curves_is": {"the hole's": "DD-r²SCAN, HISS and r²SCAN"}, "the_electron's_capture_is": {"inverted": "HSE06, DD-r²SCAN, HISS and r²SCAN"}, "the_hole's_capture_is": {"not inverted": "HSE06, HISS and r²SCAN", "inverted": "DD-r²SCAN"}, "range_of_λ_among_the_hybrids_as_percent_of_its_mean": 25}, "atoms_in_HSE06": {"orbital_that_takes_the_carrier": "By Löwdin's projections at x = 0.5 and one k-point, which can make like atoms differ, it has 71% on O2 (mostly p), and 3% on the half of the atoms that is furthest from the defect.", "bonds_and_near_distances_that_change_most_Å_from_+1_to_0": ["O2–Ga1 2.069 → 1.900", "Ga2–O2 2.062 → 1.897", "Ga2–O14 1.970 → 2.076", "O13–Ga1 1.964 → 2.067", "O11–Ga4 2.155 → 2.061", "Ga3–O12 2.137 → 2.060"], "columns": "atom | place at x = 0, in Å from the defect's middle | move to x = 1, in Å | moments at x = 0 and 1, in μB | Bader charges likewise", "nearest_atoms": ["Mg1 | -1.55 -0.77 -0.26 | 0.01 0.01 0.01 | 0.01 0.01 | 1.75 1.75", "Zn1 | 1.55 0.77 0.26 | 0.09 0.00 0.17 | 0.00 0.03 | 1.38 1.36", "O1 | 2.90 0.76 -1.01 | -0.01 0.00 0.02 | -0.01 0.00 | -1.32 -1.33", "O2 | 1.82 0.77 2.17 | 0.11 -0.01 0.08 | -0.81 0.02 | -0.78 -1.32", "O3 | 0.50 -0.84 -0.01 | 0.02 0.03 0.01 | 0.73 0.75 | -0.86 -0.86", "O4 | 0.48 2.36 -0.10 | 0.01 -0.03 0.03 | 0.64 0.69 | -0.90 -0.87", "O5 | -1.80 -2.34 0.96 | -0.01 0.00 0.00 | 0.02 0.01 | -1.39 -1.40", "O6 | -1.74 0.84 0.94 | -0.02 0.00 0.01 | 0.03 0.03 | -1.39 -1.39", "O7 | -3.44 -0.75 -0.98 | 0.01 0.00 0.00 | 0.00 0.00 | -1.40 -1.40", "O8 | -1.32 -2.35 -1.66 | 0.00 0.00 0.01 | 0.00 0.00 | -1.38 -1.39", "O9 | -1.35 0.83 -1.65 | 0.00 0.00 -0.01 | 0.00 0.00 | -1.38 -1.38", "Ga1 | 1.54 -0.84 3.45 | 0.03 0.09 -0.10 | -0.01 0.00 | 2.05 2.05", "Ga2 | 1.55 2.37 3.45 | 0.03 -0.10 -0.10 | -0.01 0.00 | 2.05 2.05", "O10 | -0.29 2.27 2.94 | -0.03 0.02 0.03 | -0.02 0.01 | -1.32 -1.34", "O11 | 3.42 -0.72 3.98 | 0.03 -0.04 0.05 | -0.01 0.00 | -1.34 -1.35", "O12 | 3.44 2.27 3.99 | 0.02 0.03 0.04 | -0.01 0.00 | -1.34 -1.35", "O13 | 1.40 -2.28 4.77 | 0.00 0.01 -0.03 | 0.00 0.00 | -1.35 -1.35", "O14 | 1.41 3.82 4.77 | 0.00 -0.01 -0.03 | 0.00 0.00 | -1.35 -1.35", "Ga3 | 3.31 3.82 5.45 | -0.01 -0.02 -0.02 | 0.00 0.00 | 2.05 2.05", "Ga4 | 3.28 -2.29 5.45 | -0.01 0.02 -0.02 | 0.00 0.00 | 2.05 2.05"]}, "curves_in_HSE06": {"columns": "x | Q in u½Å | the cell's energy in eV above its own minimum, of Mg_Ga–Zn_Ga(+1) | of Mg_Ga–Zn_Ga(0). Brackets mark a point that the curve leaves out, as one charge's electrons are changing their state there or before it, and a dash one that wasn't obtained.", "points": ["-1.92 | -5.00 | 2.597 | (4.347)", "-1.40 | -3.65 | 1.395 | (2.995)", "-0.91 | -2.37 | 0.596 | (2.047)", "-0.44 | -1.15 | 0.142 | (1.428)", "0.00 | 0.00 | 0.000 | 0.863", "0.25 | 0.65 | 0.045 | 0.513", "0.50 | 1.30 | 0.176 | 0.237", "0.75 | 1.95 | 0.374 | 0.061", "1.00 | 2.61 | (0.529) | 0.000", "1.38 | 3.60 | (0.686) | 0.155", "1.74 | 4.54 | (1.134) | 0.616", "2.10 | 5.48 | (1.913) | 1.416", "2.47 | 6.43 | – | 2.616"]}, "host_crystal": {"primitive_cell_Å": ["0.0000 3.0398 0.0000", "-1.3888 0.0000 5.6410", "6.1283 -1.5199 0.0022"], "supercell_matrix": [[-2, -2, -1], [-4, 1, 0], [1, -1, -2]], "nearest_image_Å": 12.6, "means_over_directions_in_r²SCAN": {"optical_permittivity": 3.78, "static_permittivity": 11.0, "mean_longitudinal_optical_phonon_meV": 80}, "masses_of_one_band_and_valley_in_HSE06": {"electron": {"density_of_states": 0.27, "harmonic_mean": 0.27}, "hole": {"density_of_states": 3.7, "harmonic_mean": 3.6}}}, "notes_on_the_results": {"notes_with_values_in_HSE06_unless_they_name_another_method": ["This Mg_Ga–Zn_Ga(+1) lies 0.23 eV above the lowest that was found at that charge, and so is metastable. The level between the two charges' lowest states is at 0.69 eV from the valence band's edge.", "Mg_Ga–Zn_Ga(+1) has opposed moments, and may be a broken-symmetry stand-in for its true spin state.", "In the search for starts Mg_Ga–Zn_Ga(0) had another spin within 0.1 eV, so its spin is undecided.", "In HSE06, DD-r²SCAN and HISS Mg_Ga–Zn_Ga(0) changes its electronic state on the way to the conduction band, probably as its remaining hole hops to the carrier's atom. Its curve is extended from before that change.", "In r²SCAN the level lies outside the gap, so one of the two charges would give up its carrier to a band.", "In r²SCAN the carrier's orbital reaches across much of the cell, so its values may depend on the cell's size."]}, "run_times": ["HSE06 relaxation and search for lower electronic states in our DFT code, 4 runs (170 atoms): 29 to 57 s each on one H100.", "HSE06 in our DFT code: both charges' relaxations, the points of both curves, and the searches for lower electronic states (170 atoms): 359 s on one H100.", "HSE06 relaxation of the perfect supercell, and band edges in the primitive cell, in our DFT code (170 atoms): 19 s on one H200.", "HSE06 electron–phonon couplings with the band edges in our DFT code (170 atoms): 205 s on one H100.", "DD-r²SCAN in our DFT code: both charges' relaxations, the points of both curves, and the searches for lower electronic states (170 atoms): 581 s on one H100.", "DD-r²SCAN relaxation of the perfect supercell, and band edges in the primitive cell, in our DFT code (170 atoms): 17 s on one H200.", "HISS in our DFT code: both charges' relaxations, the points of both curves, and the searches for lower electronic states (170 atoms): 418 s on one H100.", "HISS relaxation of the perfect supercell, and band edges in the primitive cell, in our DFT code (170 atoms): 51 s on one H200.", "r²SCAN in our DFT code: both charges' relaxations, the points of both curves, and the searches for lower electronic states (170 atoms): 1,644 s on 32 vCPUs (Intel Xeon 6975P-C).", "r²SCAN relaxation of the perfect supercell, and band edges in the primitive cell, in our DFT code (170 atoms): 20 s on 32 vCPUs (AMD EPYC)."]}